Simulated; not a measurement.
{"formula": "Rb2CrSe2", "space_group": "Ibam", "property": "Bader charges", "method": {"name": "r²SCAN+rVV10, with Bader's analysis of the density", "program": "our DFT code", "known_error": "In our tests on over 100 crystals, our DFT code's and VASP's mean charges of an element differed by 0.01 e in the median, and by about 0.3 e at most, in perchlorates, where our DFT code's match a calculation with all the electrons."}, "notes": ["A Bader charge is not an oxidation state: in a salt it's usually smaller, and in an alloy it also counts how the atoms share the space.", "Our own script averages the atoms' charges, and gives any maximum of the density on a bond between two like atoms of a non-metal or metalloid to those atoms.", "The remaining notes are on the crystal's structure and ground state.", "Without a U, the gap in r²SCAN+rVV10 of a compound with moments on an open d shell can be several times too narrow.", "r²SCAN+rVV10 can choose the wrong magnetic order, or give one to a crystal that really has none."], "caution": "The crystal's structure or ground state is in some doubt; see the notes after the results.", "values": {"mean_charges_e": {"Rb": 0.78, "Cr": 1.01, "Se": -1.29}, "mean_basin_volumes_Å3": {"Rb": 30.1, "Cr": 14.4, "Se": 42.7}}, "structure": {"cell": {"a": 6.938, "b": 14.091, "c": 6.567}, "sites": [["Rb", "8j", 0.1594, 0.3539, 0], ["Cr", "4a", 0, 0, 0.25], ["Se", "8j", 0.1621, 0.1101, 0]], "relaxed_in": "r²SCAN+rVV10", "starting_structure": "a calculated one from the Alexandria database"}, "ground_state": {"method": "r²SCAN+rVV10", "program": "our DFT code", "energy_above_hull_meV_per_atom": 35, "magnetic_order": "antiferromagnetic"}, "notes_on_the_results": {"notes": ["The remaining notes are on the crystal's structure and ground state.", "The crystal lies 35 meV per atom above another structure of this formula, one from our own calculations in space group Immm."]}, "run_times": {"this_property": ["Our DFT code, r²SCAN+rVV10 single point with Bader charges (10 atoms, 128 k-points, spin-polarised): 56 s on 16 vCPUs (Intel Xeon)."]}}